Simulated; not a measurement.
{"formula": "SrLa3MgAlO8", "space_group": "Amm2", "property": "surface energy and band edges", "of": {"face": "(0 1 1)", "terminations": ["half a plane of Mg, with La at 0.71 Å beneath it as cut", "half a plane of Mg, with Sr at 0.68 Å beneath it as cut"]}, "method": {"name": "r²SCAN on a slab", "program": "dft"}, "notes": ["The cut leaves half of one plane on each side, and a face that ends in a whole plane can have very different values.", "The slab's two sides differ, so its energy and stress are their means, and any pair of numbers is in the order of the terminations.", "The slab is bare and stoichiometric. A learned potential (PET-OMat) chose its cut.", "The remaining notes are on the crystal's structure and ground state.", "The gap in r²SCAN is typically 20 to 30% too narrow, by our tests."], "caution": "Some of these results are doubtful; see the notes after them.", "values": {"mean_surface_energy_J_per_m2": null, "ionisation_energy_eV": null, "electron_affinity_eV": null}, "structure": {"cell": {"a": 5.396, "b": 5.415, "c": 12.601}, "sites": [["Sr", "2a", 0, 0, 0], ["La", "2a", 0, 0, 0.2799], ["La", "2b", 0.5, 0, 0.5041], ["La", "2b", 0.5, 0, 0.7825], ["Mg", "2b", 0.5, 0, 0.1374], ["Al", "2a", 0, 0, 0.6434], ["O", "2a", 0, 0, 0.4734], ["O", "2a", 0, 0, 0.8037], ["O", "2b", 0.5, 0, 0.3171], ["O", "2b", 0.5, 0, 0.968], ["O", "8f", 0.2435, 0.2397, 0.6443]], "relaxed_in": "r²SCAN", "starting_structure": "a calculated one from the Materials Project", "slab": {"atoms": 140, "thickness_A": 24.9, "surface_cell": {"a": 6.86, "b": 10.79, "gamma": 90.0}}}, "ground_state": {"method": "r²SCAN", "program": "dft", "energy_above_hull_meV_per_atom": 5, "magnetic_order": "none"}, "notes_on_the_results": {"notes": ["As cut, the slab has an electric field inside, from a polar cut or from charge that passes between its sides, and it wasn't relaxed. Another termination of this face needn't have one. Such a field tilts a slab's levels, and makes its energy depend on its thickness. So its figures are unreliable, and none is given as a value.", "The cut breaks 13.5 La–O (2.58 to 2.75 Å), 8.1 Mg–O (1.98 to 2.27 Å) and 8.1 Sr–O (2.65 to 2.73 Å) bonds per nm², for the two new faces together."], "on_the_method": {"known_error": "None applies, since it gives no value."}}, "run_times": {"this_property": ["The learned potential PET-OMat, first guess at the structure, which DFT may not use (14 atoms): 14 s on 4 vCPUs (AMD EPYC).", "The learned potential PET-OMat, screening and relaxations of candidate slabs, 5 runs (at most 128 atoms): from 75 s (1 face) to 9.3 min (14 faces) on 16 vCPUs, summing to 17 min.", "r²SCAN single point, 9 runs: from 17 s (14 atoms, 4×4×4 k-mesh) to 4.0 min (84 atoms, 6 k-points, cell with vacuum) on 4 vCPUs (Intel Xeon), summing to 8.2 min.", "r²SCAN single point, 18 runs: from 23 s (84 atoms, 2 k-points, cell with vacuum) to 9.6 min (140 atoms, 48 k-points, cell with vacuum) on 16 vCPUs (Intel Xeon), summing to 42 min.", "r²SCAN relaxation in a fixed cell, 4 runs (cell with vacuum): from 18 s (28 atoms, 9 k-points, 7 steps) to 4.1 min (126 atoms, 6 k-points, 6 steps) on 16 vCPUs, summing to 5.8 min.", "r²SCAN single point with band energies, 2 runs (cell with vacuum): 80 s (42 atoms, 12 k-points, bands at 29 k-points) and 4.9 min (126 atoms, 6 k-points, bands at 14 k-points) on 16 vCPUs (Intel Xeon).", "r²SCAN single point with band energies (14 atoms, 36 k-points, bands at 1 k-point): 12 s on 4 vCPUs (Intel Xeon).", "HSE06 single point with band energies (14 atoms, 36 k-points, bands at 1 k-point): 19 s on 16 vCPUs (Intel Xeon).", "HSE06 single point, 2 runs (cell with vacuum): 62 s (28 atoms, 6 k-points) and 2.5 min (84 atoms, 2 k-points) on 16 vCPUs (Intel Xeon).", "Together these used 21 vCPU-hours.", "These runs were for 7 cuts of its faces together."]}}